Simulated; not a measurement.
{"property": "hyperfine couplings of a paramagnetic defect, as ESR and ENDOR would see them", "host": "α-Al₂O₃", "formula": "Al2O3", "defect": "C on a site of O next to F on a site of O", "symbol": "C_O–F_O", "charge": 1, "spin_S": "1", "method": "Every coupling is calculated by DFT, and not measured, in the plane-wave PAW program VASP 6.6.1 (a patched build), with the tensors as in Szász, Hornos, Marsman and Gali (Phys. Rev. B 88, 075202). Each is under its method's name: the screened hybrid HSE06; DD-PBE0, an unscreened hybrid with a share of 1/ε∞ = 0.322 of exact exchange (with ε∞ from r²SCAN in our DFT code); the meta-GGA r²SCAN; or the GGA PBEsol. With less exact exchange a trapped carrier tends to spread further. The cell has 190 sites, on r²SCAN's lattice from our DFT code, with the Γ point alone, a cutoff of 400 eV and the PAW files Al_GW, C, F and O. The starting structure and the spin came from an earlier search over sites, shapes and spins, in r²SCAN and HSE06 in our DFT code. HSE06 relaxed it at that spin, aiming at forces under 0.05 eV/Å. Each method was then made self-consistent at that one structure and spin, from HSE06's orbitals. The contact term includes VASP's perturbative term for the core's polarisation at C, F and O, which VASP finds with a GGA's potential in every method. It leaves out the frozen core's polarisation at Al. The calculation is scalar-relativistic, with no spin–orbit coupling, and so has no g shift and no orbital term. It has no vibrations either. Nuclear spins, moments and abundances are from EasySpin's table, after Stone (IAEA INDC(NDS)-0658 and 0650).", "lab_check": "For nuclei other than transition-metal guests' own, the method passed its check against 73 measured couplings of 45 centres: HSE06's median error in a coupling's size was 7%, with 65 within 30%. DD-PBE0's was 7%, r²SCAN's 10% and PBEsol's 19%. HSE06's median error in 16 measured quadrupole couplings' sizes was 8%, and 58 of 71 centres had the point group of their source's model. Signs weren't checked, and many of the measured values were read from abstracts or from others' tables. Another 8 measured centres have no finished calculation.", "known_error": "In tests in HSE06 on a few centres, the largest coupling of the atom with the most spin changed by up to 7% in a cell twice as large (5 centres, in SiC, AlN, Si₃N₄ and HfO₂), by up to 3% with a higher cutoff and finer grids (9 centres), and by under 1% when relaxed further (10). In the first two of those tests, weaker couplings changed by up to 11% and 6%. All of those were at the Γ point. For five more centres in smaller cells of InGaZnO₄, In₂O₃ and ZnO, three of them at a mean-value point, the higher cutoff and finer grids changed none by over 4%. In narrower gaps the spin reaches further, and the errors are larger: for Se⁺ in Si, in PBEsol, 512 sites on a mesh changed the nearest Si's coupling by about 20%, and a weaker one by over a factor of two. Each PAW file was tested on a few small radicals or free ions, against all-electron X2C in PySCF in the same functional, with the coupling's operator by our own code. Each isotope below has VASP's error in a for the worst test with s-like spin, and for the worst with pure p or d spin, whose a comes from polarisation alone, where there was such a test. Those errors are percentages of the all-electron HSE06 value, and a positive one lies on the side away from zero. With p or d spin, much of r²SCAN's and PBEsol's difference from HSE06 in a is this error in the core's treatment, so b and the atoms' spins compare the functionals more fairly. The field gradients weren't tested in that way. Quadrupole couplings of B, Zn, Ga, Ge and In may be somewhat off. Searching 61 defects again, with three times the random moves, found a lower state at 7 of their 183 stable charges (4%).", "definitions": "Couplings are for H = S·A·I, with the state's whole spin S, and include the sign of the isotope's magnetic moment. The isotropic part a is the contact term. The axial part b is half of the dipolar principal value of largest size, so an axial tensor has a + 2b along its axis and a − b across it. At g = 2, 28.0 MHz splits a line by 1 mT. Vzz is the electric field gradient's principal value of largest size, and η is |Vxx − Vyy|/|Vzz|. In the methods other than HSE06, b and Vzz are from the principal values whose axes lie nearest to HSE06's. An atom's spin is the net spin, in electrons, of all the space that is nearer to it than to any other atom, so a vacancy's is shared among its neighbours. The parts by angular momentum are those within its PAW sphere, which misses much of a diffuse orbital and can take in some of a neighbour's. Places are in Å from the defect's middle. They and the axes are in the Cartesian frame of the primitive cell below. A small v is a vacancy.", "notes": ["Another state, with S = 0, was relaxed too, and in HSE06 lies 0.06 eV above this one, which is too close to tell which is the ground state.", "The quadrupole coupling of Al may be somewhat too small, through its PAW file."], "structure_in_HSE06": {"in_words": "One C lies on a 4-fold site of O, with 4 Al at 1.93 to 2.10 Å. One F lies on a 4-fold site of O, with 4 Al at 1.87 to 2.25 Å. Those two atoms are 2.74 Å apart.", "atoms_as_element_x_y_z_spin": ["C -0.78 0.01 1.12 1.42", "F 0.78 -0.01 -1.12 0.00", "Al 2.46 0.01 -1.97 0.00", "Al -0.03 -1.56 0.29 0.03", "Al -0.04 1.49 -0.16 0.08", "Al -2.52 0.02 2.06 0.04", "Al -0.11 1.40 2.55 0.05", "Al -0.08 -1.46 -2.47 0.00", "O 1.60 -1.26 -3.20 0.00", "O 1.39 1.37 1.11 0.07", "O 1.62 1.25 -3.21 0.00", "O 0.70 -2.61 -1.07 0.00"]}, "spin_on_all_atoms_by_element": {"HSE06": {"Al": 0.21, "C": 1.42, "F": 0.0, "O": 0.37}, "DD-PBE0": {"Al": 0.21, "C": 1.44, "F": 0.0, "O": 0.35}, "r²SCAN": {"Al": 0.19, "C": 1.42, "F": 0.0, "O": 0.39}, "PBEsol": {"Al": 0.21, "C": 1.34, "F": 0.0, "O": 0.45}}, "isotopes": {"¹³C": {"I": "1/2", "γ/2π_MHz/T": 10.708, "natural_abundance_percent": 1.07, "tests_on_radicals": {"with s-like spin": {"all_electron_a_in_HSE06_MHz": 288, "VASP's_error_percent": {"HSE06": 1, "r²SCAN": 9, "PBEsol": 5}}, "with pure p spin": {"all_electron_a_in_HSE06_MHz": 83.2, "VASP's_error_percent": {"HSE06": 5, "r²SCAN": 40, "PBEsol": 19}}, "VASP's_error_in_b_in_HSE06_percent": 3}}, "¹⁹F": {"I": "1/2", "γ/2π_MHz/T": 40.078, "natural_abundance_percent": 100.0, "tests_on_radicals": {"with s-like spin": {"all_electron_a_in_HSE06_MHz": 999, "VASP's_error_percent": {"HSE06": -1, "r²SCAN": 7, "PBEsol": 0}}, "with pure p spin": {"all_electron_a_in_HSE06_MHz": 153, "VASP's_error_percent": {"HSE06": 32, "r²SCAN": 205, "PBEsol": 59}}, "VASP's_error_in_b_in_HSE06_percent": 1}}, "²⁷Al": {"I": "5/2", "γ/2π_MHz/T": 11.103, "Q_barn": 0.1466, "natural_abundance_percent": 100.0, "tests_on_radicals": {"with s-like spin": {"all_electron_a_in_HSE06_MHz": 640, "VASP's_error_percent": {"HSE06": -1, "r²SCAN": -5, "PBEsol": 0}}, "with pure p spin": {"all_electron_a_in_HSE06_MHz": -118, "VASP's_error_percent": {"HSE06": 4, "r²SCAN": 11, "PBEsol": -4}}, "VASP's_error_in_b_in_HSE06_percent": 0}}, "¹⁷O": {"I": "5/2", "γ/2π_MHz/T": -5.774, "Q_barn": -0.0256, "natural_abundance_percent": 0.038, "tests_on_radicals": {"with s-like spin": {"all_electron_a_in_HSE06_MHz": -275, "VASP's_error_percent": {"HSE06": 3, "r²SCAN": 15, "PBEsol": 6}}, "with pure p spin": {"all_electron_a_in_HSE06_MHz": -58.8, "VASP's_error_percent": {"HSE06": 5, "r²SCAN": 69, "PBEsol": 19}}, "VASP's_error_in_b_in_HSE06_percent": 2}}}, "about_the_shells": "No symmetry was imposed on the runs. The approximate point group has those of the crystal's operations that keep the nearby atoms within 0.07 Å (0.2 Å in a flexible network, if its bonds match), and the main spins and their couplings within 15%, in HSE06 or on a mesh if one was run. Spins and tensors are averaged over it, since the supercell and its k-point often have less symmetry than the defect. Where they split like nuclei by more than that, the group found is too low. A shell is the nuclei of one element that lie about as far from the defect's middle and whose principal values match within about 5% of the largest, by symmetry or by chance. Its values are their mean, and its place, neighbours and axis are those of one of them. Only the defect's own atoms, those with the most spin and the most strongly coupled are given, and none that lies nearly as close to the defect's image in the next cell. The values are for one frozen structure, whose spin can be gathered on fewer atoms than ESR finds. A real centre that hops or tunnels between like distortions shows their average, and one on another of the host's sites may differ.", "approximate_point_group": "C1", "shells": [{"nucleus": "¹³C", "count": 1, "role": "the defect's own and the one with the most spin in HSE06", "place_Å": "-0.78 0.01 1.12", "neighbours": "4 Al at 1.93 to 2.10 Å", "spin_on_each_atom": {"HSE06": 1.423, "DD-PBE0": 1.44, "r²SCAN": 1.417, "PBEsol": 1.34}, "spin_in_its_sphere_in_HSE06": {"s": 0.032, "p": 0.753}, "isotropic_a_MHz": {"r²SCAN": 73.1}, "core's_part_of_a_in_HSE06_MHz": -77.4, "axial_b_MHz": {"HSE06": -34.6, "DD-PBE0": -34.8, "r²SCAN": -34.8, "PBEsol": -31.9}, "principal_values_in_HSE06_MHz": [58.9, 50.7, -48.9], "axis_of_b_in_HSE06": "-0.57 0.46 0.68"}, {"nucleus": "¹⁹F", "count": 1, "role": "the defect's own", "place_Å": "0.78 -0.01 -1.12", "from_the_nearest_atom_with_the_most_spin_Å": 2.74, "neighbours": "2 Al at 1.87 to 1.97 Å", "spin_on_each_atom": {"HSE06": 0.002, "DD-PBE0": 0.002, "r²SCAN": 0.002, "PBEsol": 0.003}, "spin_in_its_sphere_in_HSE06": {"p": 0.002}, "isotropic_a_MHz": {"HSE06": 1.74, "DD-PBE0": 1.37, "r²SCAN": -0.93, "PBEsol": 0.04}, "core's_part_of_a_in_HSE06_MHz": -1.45, "axial_b_MHz": {"HSE06": 5.36, "DD-PBE0": 5.33, "r²SCAN": 5.31, "PBEsol": 5.28}, "principal_values_in_HSE06_MHz": [12.5, -3.96, -3.3], "axis_of_b_in_HSE06": "-0.65 0.28 0.71"}, {"nucleus": "²⁷Al", "count": 1, "place_Å": "-0.04 1.49 -0.16", "from_the_nearest_atom_with_the_most_spin_Å": 2.09, "neighbours": "4 O at 1.80 to 1.91 Å, 1 F at 1.97 Å and 1 C at 2.09 Å", "spin_on_each_atom": {"HSE06": 0.075, "DD-PBE0": 0.076, "r²SCAN": 0.071, "PBEsol": 0.072}, "spin_in_its_sphere_in_HSE06": {"s": 0.01, "p": 0.025, "d": 0.017}, "isotropic_a_MHz": {"HSE06": 44.4, "DD-PBE0": 44.7, "r²SCAN": 42.5, "PBEsol": 46.4}, "axial_b_MHz": {"HSE06": 7.31, "DD-PBE0": 7.42, "r²SCAN": 6.98, "PBEsol": 6.77}, "principal_values_in_HSE06_MHz": [59.0, 37.2, 36.9], "axis_of_b_in_HSE06": "0.37 0.76 -0.54", "quadrupole_coupling_eQVzz/h_MHz": {"HSE06": 9.95, "DD-PBE0": 9.98, "r²SCAN": 9.68, "PBEsol": 9.79}, "η_in_HSE06": 0.34}, {"nucleus": "²⁷Al", "count": 1, "place_Å": "-0.11 1.40 2.55", "from_the_nearest_atom_with_the_most_spin_Å": 2.1, "neighbours": "5 O at 1.82 to 2.09 Å and 1 C at 2.10 Å", "spin_on_each_atom": {"HSE06": 0.053, "DD-PBE0": 0.053, "r²SCAN": 0.049, "PBEsol": 0.052}, "spin_in_its_sphere_in_HSE06": {"s": 0.007, "p": 0.017, "d": 0.012}, "isotropic_a_MHz": {"HSE06": 30.3, "DD-PBE0": 30.4, "r²SCAN": 28.5, "PBEsol": 32.5}, "axial_b_MHz": {"HSE06": 5.42, "DD-PBE0": 5.48, "r²SCAN": 5.17, "PBEsol": 5.14}, "principal_values_in_HSE06_MHz": [41.2, 25.0, 24.8], "axis_of_b_in_HSE06": "0.25 0.68 0.69", "quadrupole_coupling_eQVzz/h_MHz": {"HSE06": -4.84, "DD-PBE0": -4.83, "r²SCAN": -4.81, "PBEsol": -5.0}, "η_in_HSE06": 0.94}, {"nucleus": "¹⁷O", "count": 1, "place_Å": "1.39 1.37 1.11", "from_the_nearest_atom_with_the_most_spin_Å": 2.56, "neighbours": "4 Al at 1.86 to 2.09 Å", "spin_on_each_atom": {"HSE06": 0.07, "DD-PBE0": 0.068, "r²SCAN": 0.072, "PBEsol": 0.078}, "spin_in_its_sphere_in_HSE06": {"s": 0.005, "p": 0.056}, "isotropic_a_MHz": {"HSE06": -18.9, "DD-PBE0": -19.5, "PBEsol": -16.1}, "core's_part_of_a_in_HSE06_MHz": 4.51, "axial_b_MHz": {"HSE06": -5.83, "DD-PBE0": -5.71, "r²SCAN": -6.12, "PBEsol": -6.16}, "principal_values_in_HSE06_MHz": [-30.5, -13.3, -12.7], "axis_of_b_in_HSE06": "0.88 0.47 0.03", "quadrupole_coupling_eQVzz/h_MHz": {"HSE06": 2.63, "DD-PBE0": 2.62, "r²SCAN": 2.51, "PBEsol": 2.49}, "η_in_HSE06": 0.18}, {"nucleus": "²⁷Al", "count": 1, "place_Å": "-2.52 0.02 2.06", "from_the_nearest_atom_with_the_most_spin_Å": 1.97, "neighbours": "5 O at 1.85 to 1.99 Å and 1 C at 1.97 Å", "spin_on_each_atom": {"HSE06": 0.039, "DD-PBE0": 0.04, "r²SCAN": 0.034, "PBEsol": 0.038}, "spin_in_its_sphere_in_HSE06": {"s": 0.003, "p": 0.011, "d": 0.01}, "isotropic_a_MHz": {"HSE06": 12.1, "DD-PBE0": 12.7, "r²SCAN": 6.93, "PBEsol": 10.8}, "axial_b_MHz": {"HSE06": 4.26, "DD-PBE0": 4.33, "r²SCAN": 3.9, "PBEsol": 3.95}, "principal_values_in_HSE06_MHz": [20.7, 8.2, 7.55], "axis_of_b_in_HSE06": "0.78 -0.10 -0.61", "quadrupole_coupling_eQVzz/h_MHz": {"HSE06": -7.78, "DD-PBE0": -7.77, "r²SCAN": -7.87, "PBEsol": -7.97}, "η_in_HSE06": 0.39}, {"nucleus": "¹⁷O", "count": 1, "place_Å": "-1.67 1.47 -1.01", "from_the_nearest_atom_with_the_most_spin_Å": 2.73, "neighbours": "4 Al at 1.84 to 2.01 Å", "spin_on_each_atom": {"HSE06": 0.044, "DD-PBE0": 0.043, "r²SCAN": 0.046, "PBEsol": 0.051}, "spin_in_its_sphere_in_HSE06": {"s": 0.003, "p": 0.032}, "isotropic_a_MHz": {"HSE06": -13.0, "DD-PBE0": -13.3, "r²SCAN": -14.1, "PBEsol": -11.8}, "core's_part_of_a_in_HSE06_MHz": 2.6, "axial_b_MHz": {"HSE06": -3.58, "DD-PBE0": -3.51, "r²SCAN": -3.81, "PBEsol": -3.94}, "principal_values_in_HSE06_MHz": [-20.1, -9.48, -9.29], "axis_of_b_in_HSE06": "0.35 -0.57 0.74", "quadrupole_coupling_eQVzz/h_MHz": {"HSE06": 2.4, "DD-PBE0": 2.4, "r²SCAN": 2.28, "PBEsol": 2.23}, "η_in_HSE06": 0.55}, {"nucleus": "¹⁷O", "count": 1, "place_Å": "0.85 0.00 3.29", "from_the_nearest_atom_with_the_most_spin_Å": 2.72, "neighbours": "4 Al at 1.86 to 1.98 Å", "spin_on_each_atom": {"HSE06": 0.04, "DD-PBE0": 0.039, "r²SCAN": 0.042, "PBEsol": 0.046}, "spin_in_its_sphere_in_HSE06": {"s": 0.003, "p": 0.029}, "isotropic_a_MHz": {"HSE06": -12.0, "DD-PBE0": -12.3, "r²SCAN": -13.1, "PBEsol": -11.1}, "core's_part_of_a_in_HSE06_MHz": 2.32, "axial_b_MHz": {"HSE06": -3.29, "DD-PBE0": -3.23, "r²SCAN": -3.5, "PBEsol": -3.61}, "principal_values_in_HSE06_MHz": [-18.6, -8.78, -8.67], "axis_of_b_in_HSE06": "0.62 0.03 0.78", "quadrupole_coupling_eQVzz/h_MHz": {"HSE06": 2.21, "DD-PBE0": 2.22, "r²SCAN": 2.1, "PBEsol": 2.05}, "η_in_HSE06": 0.47}], "zero_field_splitting": {"about": "It's for H = D(Sz² − S(S+1)/3) + E(Sx² − Sy²), and has only the electrons' magnetic dipole interaction, in one spin-polarised determinant. That leaves out spin–orbit coupling, which matters beside heavier atoms, or where two spins share one atom or a diatomic. It isn't corrected for spin contamination, which can change it by tens of per cent. A D or an E under about 150 MHz can be wholly the supercell's, and where E is near D/3, D's sign means little. Unless symmetry makes it zero, a small E beside a large D is rough, and is given only as a bound. It missed its check against 8 measured centres in diamond, SiC and h-BN: HSE06's median error in D's size was 42%, with 6 too large, and PBEsol's was 23%.", "D_MHz": {"HSE06": 20825, "DD-PBE0": 21293, "r²SCAN": 21641, "PBEsol": 18118}, "size_of_E_MHz": {"HSE06": "under 280", "DD-PBE0": "under 280", "r²SCAN": "under 310", "PBEsol": "under 240"}, "axis_in_HSE06": "-0.57 0.47 0.67"}, "agreement_between_methods": {"about": "Each is against HSE06. The overlap is 1 − Σ|s − s′|/Σ(|s| + |s′|) over all atoms, and is 1 where their spins are the same. The counts and the mean are over the shells above that have a principal value of 5 MHz or more in HSE06, and the mean is of the changes' sizes, in the principal value whose axis lies nearest to that of HSE06's largest.", "DD-PBE0": {"overlap_of_the_atoms'_spins": 0.99, "shells_with_the_same_sign_of_a": "8 of 8", "same_strongest_shell": false, "mean_change_in_the_largest_principal_value_percent": 2}, "r²SCAN": {"overlap_of_the_atoms'_spins": 0.99, "shells_with_the_same_sign_of_a": "7 of 8", "same_strongest_shell": false, "mean_change_in_the_largest_principal_value_percent": 22}, "PBEsol": {"overlap_of_the_atoms'_spins": 0.96, "shells_with_the_same_sign_of_a": "8 of 8", "same_strongest_shell": false, "mean_change_in_the_largest_principal_value_percent": 6}}, "host_crystal": {"space_group": "R-3c", "primitive_cell_Å": ["-4.7596 0.0000 0.0000", "2.3798 -4.1219 0.0000", "-2.3798 1.3740 4.3321"], "supercell_matrix": [[-2, -3, -1], [0, 2, -1], [3, 0, -1]], "nearest_image_Å": 12.7}, "run_times": ["a rough start in PBEsol or PBEsol+U, an HSE06 relaxation, and the couplings in HSE06 and then in the three other methods, in VASP (190 atoms): 2,862 s on 16 vCPUs (Intel Xeon).", "a rough start in PBEsol or PBEsol+U and an HSE06 relaxation of the other state, in VASP (190 atoms): 1,156 s on 16 vCPUs (AMD EPYC)."]}